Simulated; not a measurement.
{"formula": "Sr4PbO5", "space_group": "I4", "property": "refractive index and optical absorption", "method": {"name": "r²SCAN by independent particles, moved to HSE06's gap, without excitons, local fields, phonons or spin–orbit coupling", "program": "dft", "known_error": "In our tests on 54 crystals with direct gaps over 1.2 eV, it missed the refractive index measured below the gap by 3% on average, while Abbe numbers were about a quarter too high, and absorption near the edge was often only half the measured."}, "notes": ["The onsets share the error of HSE06's gap. In our tests on 56 compounds of Tl, Pb or Bi, HSE06 without spin–orbit coupling missed the measured gap by 0.5 eV on average, and was usually too wide.", "Coordinates of k are in the reciprocal axes of the conventional cell.", "The remaining notes are on the crystal's structure and ground state.", "The gap in r²SCAN is typically 20 to 30% too narrow, by our tests.", "With spin–orbit coupling a gap in r²SCAN is usually too narrow, so it needn't be nearer the real one than the gap without."], "caution": "Some of these results are doubtful; see the notes after them.", "structure": {"cell": {"a": 8.149, "c": 5.219}, "sites": [["Sr", "8c", 0.1027, 0.3001, 0], ["Pb", "2a", 0, 0, 0.4961], ["O", "2a", 0, 0, 0.0732], ["O", "8c", 0.1037, 0.3085, 0.495]], "relaxed_in": "r²SCAN", "starting_structure": "a calculated one from the Alexandria database"}, "values": {"refractive_index_at_long_wavelengths": 2.06, "electronic_permittivity": 4.26, "refractive_index_at_589_nm": 2.14, "refractive_index_at_589_nm_by_polarisation": {"across c": 2.13, "along c": 2.16}, "birefringence_at_long_wavelengths": 0.017, "birefringence_at_589_nm": 0.032, "abbe_number": 18, "onset_of_direct_absorption_at_1_per_μm_eV": 4.04, "onset_above_band_gap_eV": 0.27, "onset_of_direct_absorption_at_10_per_μm_eV": 4.06, "direct_absorption_at_589_nm_per_μm": 0, "efficiency_of_an_ideal_solar_cell_0.5_μm_thick_by_direct_absorption_percent": 0.0}, "ground_state": {"method": "r²SCAN", "program": "dft", "energy_above_hull_meV_per_atom": 13, "magnetic_order": "none"}, "notes_on_the_results": {"notes": ["Every transition is moved up by 0.55 eV, which makes the least direct gap 4.04 eV, as in HSE06. The band gap in HSE06 is 3.77 eV, and without phonons nothing is absorbed between the two.", "The transition across r²SCAN's least direct gap, at the zone-boundary point k = (0.5, 0, 0.5), is allowed: its Kane energy 2|p|²/m is 2.89 eV, as a mean over polarisations (0.46 across c and 7.7 along c).", "The polarisations' onsets lie close together: their spread, from where one reaches 1 per μm to where all do, is 0.01 eV.", "Up to 11 eV, the mean ε₂, smoothed by 0.1 eV, has peaks of 3.4 at 4.2 eV and 7.4 at 5.9 eV.", "Spin–orbit coupling, which is left out, narrows the least direct gap by 0.54 eV, and may move the onsets by as much."]}, "run_times": {"this_property": ["HSE06 single point with band energies (10 atoms, 45 k-points, bands at 5 k-points): 11 s on 16 vCPUs (AMD EPYC).", "r²SCAN single point with independent-particle optics (10 atoms, 96 k-points, 48-point k-mesh for the optics, 98 bands, k·p interpolation between the k-points): 42 s on 4 vCPUs (Intel Xeon).", "r²SCAN single point with independent-particle optics (10 atoms, 96 k-points, 1 k-point for the optics, 38 empty bands): 20 s on 4 vCPUs (Intel Xeon).", "Together these used 7.1 vCPU-minutes."]}}